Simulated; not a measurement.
{"formula": "CuHg2BS4", "space_group": "I-4", "property": "self-trapping of a carrier as a small polaron", "of": {"carrier": "electron"}, "method": {"name": "r²SCAN supercell at one k-point, searched from several distortions in PBEsol, with the carrier's self-interaction avoided by taking its energy from an orbital of the distorted, neutral cell and its forces from a run with a twentieth of it", "program": "VASP 6.6.1, with our DFT code for the permittivities", "known_error": "In 34 cases in oxides and halides, of which only three were free holes, it agreed with measurement on whether a carrier traps itself."}, "notes": ["A starting distortion around a single atom was calculated for Hg, and for no other element.", "Only a few of the crystal's bonds and sites were distorted, so a trap elsewhere isn't ruled out.", "The values leave out spin–orbit coupling.", "The remaining notes are on the crystal's structure and ground state.", "r²SCAN puts Cu's and Ag's filled d levels too high, so such a compound's gap is typically 0.6 to 1.1 eV too narrow, and can close."], "structure": {"cell": {"a": 5.493, "c": 10.195}, "sites": [["Cu", "2a", 0, 0, 0], ["Hg", "2b", 0, 0, 0.5], ["Hg", "2c", 0, 0.5, 0.25], ["B", "2d", 0, 0.5, 0.75], ["S", "8g", 0.1786, 0.2794, 0.8638]], "relaxed_in": "r²SCAN", "starting_structure": "a calculated one from the Alexandria database"}, "values": {"trapping_energy_eV": 0.0}, "ground_state": {"method": "r²SCAN", "program": "our DFT code", "energy_above_hull_meV_per_atom": 34, "magnetic_order": "none"}, "notes_on_the_results": {"notes": ["The supercell has 48 atoms, and its images lie 10.1 Å apart. In that cell, at one mean-value k-point, away from Γ, VASP relaxed three starting distortions with PBEsol, in which none bound the electron, and then the likeliest of them with r²SCAN. In r²SCAN, at that k-point, the undistorted cell's lowest empty orbital is 55% on Hg, 38% on S and 6% on B, counting only what lies within spheres about the atoms, which would miss much of it if it is s-like.", "No self-trapped electron was found. From the likeliest starting structure it spread too far to count as localised in both functionals, even when the forces that it exerts on the atoms were artificially increased. So the trapping energy is given as 0. A large polaron, wider than the cell, isn't ruled out."]}, "run_times": {"this_property": ["Our DFT code, r²SCAN DFPT permittivity and Born charges with their ground state (8 atoms, 4×4×4 k-mesh): 3.5 min on 4 vCPUs (AMD EPYC 9R14).", "Our DFT code, r²SCAN DFPT Γ-point phonons with their ground state (8 atoms, 4×4×4 k-mesh): 15 min on 4 vCPUs (AMD EPYC 9R45)."]}}